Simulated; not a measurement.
{"formula": "Ba6Ag2Au", "space_group": "P2_1/c", "property": "orbital make-up of the electronic states", "method": {"name": "r²SCAN, with Löwdin's projections of the states", "program": "our DFT code", "known_error": "In our tests on 61 crystals, our DFT code and VASP agreed within 0.05 eV on a centre and 1 point on a share nine times in ten, but another choice of orbitals often changes a share by 10 to 60% of itself, and typically moves a centre by 0.1 eV, or by 0.3 for an early metal's d and 0.7 for a metal's p."}, "notes": ["Our DFT code projects the states on free atoms' orbitals, made orthogonal by Löwdin's method, and our own script averages over energy, so counts and shares are approximate.", "The values leave out spin–orbit coupling."], "caution": "Some of these results are doubtful; see the notes after them.", "structure": {"cell": {"a": 8.021, "b": 8.787, "c": 14.289, "beta": 123.25}, "sites": [["Ba", "4e", 0.0945, 0.0424, 0.2493], ["Ba", "4e", 0.247, 0.678, 0.0728], ["Ba", "4e", 0.3994, 0.1751, 0.0691], ["Ag", "4e", 0.3094, 0.1172, 0.7546], ["Au", "2a", 0, 0, 0]], "relaxed_in": "r²SCAN", "starting_structure": "a calculated one from the Alexandria database"}, "values": {"filled_shells": null, "shares_at_the_fermi_level_percent": null}, "ground_state": {"method": "r²SCAN", "program": "our DFT code", "energy_above_hull_meV_per_atom": 20, "magnetic_order": "ferromagnetic", "kind_of_order_is_decided_in_this_method": false}, "notes_on_the_results": {"notes": ["A run for this analysis departs from the ground state's: a moment differs by 0.57 μB. So one of the two isn't converged, or they are in different states. For that reason its figures, which follow, don't count as the crystal's values. Filled states per atom, of the shells that this analysis covers, with their centre, and in brackets their mean energies around the 10% and the 90% mark: Ba 5p, 6.0 electrons at −14.66 eV (−14.84 to −14.53); Ag 4d, 9.9 electrons at −4.88 eV (−4.97 to −4.80); Au 5d, 9.8 electrons at −5.04 eV (−5.10 to −4.93). Energies are from the Fermi level, and states are counted down to −12 eV, or −17 for Ba 5p. A shell may have gaps between its marks, and a little weight in a distant band can pull either one far out.", "A run for this analysis departs from the ground state's: a moment differs by 0.57 μB. So one of the two isn't converged, or they are in different states. For that reason its figures, which follow, don't count as the crystal's values. States at the Fermi level, per eV and per atom of each element: Ba 5d 0.867, Ag 4d 0.017 and Au 5d 0.033. So the states there are 76% Ba 5d and 23% in other orbitals. The d shell of Ba is wide enough to take in part of its neighbours' states, so its share can be too high. All the states, of both spins, per eV and atom: 0.763 at the Fermi level. Below it they average 0.796 over 0.3 eV and 0.666 over 1.5 eV, and above it 1.182 and 1.516. Within 1.5 eV of the Fermi level, and averaged over about 0.1 eV, that density is highest (2.14) at +0.70 eV. It is lowest (0.16) at the lower end of that range.", "The remaining notes are on the crystal's structure and ground state.", "The magnetic order is undecided, since a rougher run with opposed spins, which are slight within the atomic spheres, ended near or below parallel spins and wasn't followed up. DFT often gives a metal weak moments that the real one lacks, so this one's may not be real."]}, "run_times": {"this_property": ["Our DFT code, r²SCAN single point with density of states, 2 runs (18 atoms, 60 k-points, 384-point k-mesh for the density of states, spin-polarised): 25 to 26 min each on 16 vCPUs (Intel Xeon).", "Our DFT code, r²SCAN single point with density of states, 2 runs (18 atoms, 210 k-points, 384-point k-mesh for the density of states, spin-polarised): 15 to 17 min each on 32 vCPUs (Intel Xeon).", "Together these used 31 vCPU-hours.", "Of these, the runs added for the analysis of the shells (methods run: r²SCAN) used 15 vCPU-hours.", "Of these, the runs added for the analysis of the Fermi level (methods run: r²SCAN) used 16 vCPU-hours.", "A calculation may also rest on runs that weren't added for it."]}}